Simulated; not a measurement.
{"series": "Ions by the loss of CO from Fe(CO)X, in the gas", "what_changes": "the ligand X", "about": "These values are gathered from the members' own records, and the series may have further members that aren't given here. A pair of members is compared in the methods that have both. The methods disagree on it if two put it in opposite orders, each by more than any stated margin, and it's otherwise too close to tell if one is within that margin. Signs are counted likewise. A percentage is null where the mean size is within the margin. Agreement between methods doesn't show that they're right.", "quantities": [{"quantity": "the threshold at 0 K of dissociative ionisation, in eV", "methods_and_checks": ["A threshold is the least energy that an electron has to bring for the parts at rest, with no barrier or resonance calculated, and a negative one means that the step gives out energy. Single points in PySCF, in a triple-zeta basis with diffuse functions (quadruple zeta for CCSD(T)), on ωB97X-D3(BJ) structures, with a shared spin–orbit shift and, unless the value is vertical, zero-point energy. A member may never have been made. Each ion has the lowest form that any start reached. Other isomers weren't searched for, and may lie lower. The check that follows covers only the members that are marked as within it. On 16 measured thresholds of dissociative ionisation (of halomethanes, three hydrides and three carbonyls), ωB97M-V is off by a mean of 0.25 eV (2.1%), which passes the limit of 3% that was set beforehand, as do its trends."], "members": [{"member": "e⁻ + FeCp(CO) → FeCp⁺ + CO + 2 e⁻ (X = Cp)", "note": "CCSD(T) is unsure, since its triples move it by 0.67 eV for this value. In the reference determinant of B2GP-PLYP-D3(BJ), FeCp(CO) is a mixture of spins (⟨S²⟩ is 4.20, against 3.75 for a pure quartet), which makes B2GP-PLYP-D3(BJ) less sure.", "ωB97M-V": 8.18, "PBE0-D3(BJ)": 8.43, "r²SCAN-D4": 8.97, "B2GP-PLYP-D3(BJ)": 8.17, "CCSD(T)": 8.49}, {"member": "e⁻ + FeH(CO) → FeH⁺ + CO + 2 e⁻ (X = H)", "note": "CCSD(T) is unsure, since its triples move it by 0.63 eV for this value. In the reference determinant of B2GP-PLYP-D3(BJ), FeH(CO) is a mixture of spins (⟨S²⟩ is 4.07, against 3.75 for a pure quartet), which makes B2GP-PLYP-D3(BJ) less sure.", "ωB97M-V": 8.74, "PBE0-D3(BJ)": 9.07, "r²SCAN-D4": 9.65, "B2GP-PLYP-D3(BJ)": 9.14, "CCSD(T)": 8.93}, {"member": "e⁻ + FeF(CO) → FeF⁺ + CO + 2 e⁻ (X = F)", "note": "In the reference determinant of B2GP-PLYP-D3(BJ), FeF(CO) is a mixture of spins (⟨S²⟩ is 4.07, against 3.75 for a pure quartet), which makes B2GP-PLYP-D3(BJ) less sure.", "ωB97M-V": 9.29, "PBE0-D3(BJ)": 9.63, "r²SCAN-D4": 10.16, "B2GP-PLYP-D3(BJ)": 9.69, "CCSD(T)": 9.46}, {"member": "e⁻ + FeCl(CO) → FeCl⁺ + CO + 2 e⁻ (X = Cl)", "note": "In the reference determinant of B2GP-PLYP-D3(BJ), FeCl(CO) is a mixture of spins (⟨S²⟩ is 4.22, against 3.75 for a pure quartet), which makes B2GP-PLYP-D3(BJ) less sure.", "ωB97M-V": 9.37, "PBE0-D3(BJ)": 9.66, "r²SCAN-D4": 10.1, "B2GP-PLYP-D3(BJ)": 9.3, "CCSD(T)": 9.57}, {"member": "e⁻ + FeBr(CO) → FeBr⁺ + CO + 2 e⁻ (X = Br)", "ωB97M-V": 9.31, "PBE0-D3(BJ)": 9.57, "r²SCAN-D4": 9.99, "B2GP-PLYP-D3(BJ)": 9.74, "CCSD(T)": 9.51}, {"member": "e⁻ + FeI(CO) → FeI⁺ + CO + 2 e⁻ (X = I)", "ωB97M-V": 9.22, "PBE0-D3(BJ)": 9.43, "r²SCAN-D4": 9.8, "B2GP-PLYP-D3(BJ)": 9.63, "CCSD(T)": 9.38}], "agreement": {"margin": 0.05, "all methods": {"on_each_member's_sign": {"agree": 6, "disagree": 0}, "on_each_pair's_order": {"agree": 11, "disagree": 3, "too_close_to_tell": 1}}, "PBE0-D3(BJ) against ωB97M-V": {"on_each_member's_sign": {"agree": 6, "disagree": 0}, "on_each_pair's_order": {"agree": 13, "disagree": 0, "too_close_to_tell": 2}, "mean_difference": 0.28, "mean_absolute_difference_as_percent_of_the_mean_size": 3.1, "mean_absolute_difference_in_changes_between_members_as_percent_of_their_mean_size": 11.9}, "r²SCAN-D4 against ωB97M-V": {"on_each_member's_sign": {"agree": 6, "disagree": 0}, "on_each_pair's_order": {"agree": 13, "disagree": 1, "too_close_to_tell": 1}, "mean_difference": 0.76, "mean_absolute_difference_as_percent_of_the_mean_size": 8.4, "mean_absolute_difference_in_changes_between_members_as_percent_of_their_mean_size": 29.5}, "B2GP-PLYP-D3(BJ) against ωB97M-V": {"on_each_member's_sign": {"agree": 6, "disagree": 0}, "on_each_pair's_order": {"agree": 11, "disagree": 3, "too_close_to_tell": 1}, "mean_difference": 0.26, "mean_absolute_difference_as_percent_of_the_mean_size": 3.2, "mean_absolute_difference_in_changes_between_members_as_percent_of_their_mean_size": 48.6}, "CCSD(T) against ωB97M-V": {"on_each_member's_sign": {"agree": 6, "disagree": 0}, "on_each_pair's_order": {"agree": 14, "disagree": 0, "too_close_to_tell": 1}, "mean_difference": 0.205, "mean_absolute_difference_as_percent_of_the_mean_size": 2.3, "mean_absolute_difference_in_changes_between_members_as_percent_of_their_mean_size": 11.0}}}, {"quantity": "the threshold at 0 K of dissociative attachment, with the electron on what remains, in eV", "methods_and_checks": ["A threshold is the least energy that an electron has to bring for the parts at rest, with no barrier or resonance calculated, and a negative one means that the step gives out energy. Single points in PySCF, in a triple-zeta basis with diffuse functions (quadruple zeta for CCSD(T)), on ωB97X-D3(BJ) structures, with a shared spin–orbit shift and, unless the value is vertical, zero-point energy. A member may never have been made. Each ion has the lowest form that any start reached. Other isomers weren't searched for, and may lie lower. Thresholds of attachment aren't checked against measurements."], "members": [{"member": "e⁻ + FeCp(CO) → FeCp⁻ + CO (X = Cp)", "note": "In the reference determinant of B2GP-PLYP-D3(BJ), FeCp(CO) is a mixture of spins (⟨S²⟩ is 4.20, against 3.75 for a pure quartet), which makes B2GP-PLYP-D3(BJ) less sure.", "ωB97M-V": 0.82, "PBE0-D3(BJ)": 1.17, "r²SCAN-D4": 1.48, "B2GP-PLYP-D3(BJ)": 0.84, "CCSD(T)": 0.99}, {"member": "e⁻ + FeH(CO) → FeH⁻ + CO (X = H)", "note": "In the reference determinant of B2GP-PLYP-D3(BJ), FeH(CO) is a mixture of spins (⟨S²⟩ is 4.07, against 3.75 for a pure quartet), which makes B2GP-PLYP-D3(BJ) less sure.", "ωB97M-V": 0.43, "PBE0-D3(BJ)": 0.77, "r²SCAN-D4": 1.05, "B2GP-PLYP-D3(BJ)": 1.08, "CCSD(T)": 0.61}, {"member": "e⁻ + FeF(CO) → FeF⁻ + CO (X = F)", "note": "In the reference determinant of B2GP-PLYP-D3(BJ), FeF(CO) is a mixture of spins (⟨S²⟩ is 4.07, against 3.75 for a pure quartet), which makes B2GP-PLYP-D3(BJ) less sure.", "ωB97M-V": -0.32, "PBE0-D3(BJ)": 0.07, "r²SCAN-D4": 0.46, "B2GP-PLYP-D3(BJ)": 0.15, "CCSD(T)": -0.22}, {"member": "e⁻ + FeCl(CO) → FeCl⁻ + CO (X = Cl)", "note": "In the reference determinant of B2GP-PLYP-D3(BJ), FeCl(CO) is a mixture of spins (⟨S²⟩ is 4.22, against 3.75 for a pure quartet), which makes B2GP-PLYP-D3(BJ) less sure.", "ωB97M-V": -0.21, "PBE0-D3(BJ)": 0.17, "r²SCAN-D4": 0.46, "B2GP-PLYP-D3(BJ)": -0.18, "CCSD(T)": -0.08}, {"member": "e⁻ + FeBr(CO) → FeBr⁻ + CO (X = Br)", "ωB97M-V": -0.22, "PBE0-D3(BJ)": 0.15, "r²SCAN-D4": 0.43, "B2GP-PLYP-D3(BJ)": 0.32, "CCSD(T)": -0.09}, {"member": "e⁻ + FeI(CO) → FeI⁻ + CO (X = I)", "ωB97M-V": -0.21, "PBE0-D3(BJ)": 0.15, "r²SCAN-D4": 0.4, "B2GP-PLYP-D3(BJ)": 0.36, "CCSD(T)": -0.08}], "agreement": {"margin": 0.05, "all methods": {"on_each_member's_sign": {"agree": 2, "disagree": 4}, "on_each_pair's_order": {"agree": 8, "disagree": 4, "too_close_to_tell": 3}}, "PBE0-D3(BJ) against ωB97M-V": {"on_each_member's_sign": {"agree": 2, "disagree": 4}, "on_each_pair's_order": {"agree": 12, "disagree": 0, "too_close_to_tell": 3}, "mean_difference": 0.365, "mean_absolute_difference_as_percent_of_the_mean_size": 99.1, "mean_absolute_difference_in_changes_between_members_as_percent_of_their_mean_size": 4.6}, "r²SCAN-D4 against ωB97M-V": {"on_each_member's_sign": {"agree": 2, "disagree": 4}, "on_each_pair's_order": {"agree": 9, "disagree": 1, "too_close_to_tell": 5}, "mean_difference": 0.665, "mean_absolute_difference_as_percent_of_the_mean_size": 180.5, "mean_absolute_difference_in_changes_between_members_as_percent_of_their_mean_size": 13.2}, "B2GP-PLYP-D3(BJ) against ωB97M-V": {"on_each_member's_sign": {"agree": 3, "disagree": 3}, "on_each_pair's_order": {"agree": 10, "disagree": 2, "too_close_to_tell": 3}, "mean_difference": 0.38, "mean_absolute_difference_as_percent_of_the_mean_size": 103.2, "mean_absolute_difference_in_changes_between_members_as_percent_of_their_mean_size": 63.3}, "CCSD(T) against ωB97M-V": {"on_each_member's_sign": {"agree": 6, "disagree": 0}, "on_each_pair's_order": {"agree": 12, "disagree": 0, "too_close_to_tell": 3}, "mean_difference": 0.14, "mean_absolute_difference_as_percent_of_the_mean_size": 38.0, "mean_absolute_difference_in_changes_between_members_as_percent_of_their_mean_size": 6.8}}}]}